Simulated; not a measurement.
{"formula": "MgZrRuRh", "space_group": "P4mm", "property": "electric field gradients and quadrupole couplings", "method": {"name": "r²SCAN", "program": "dft", "known_error": "In our tests on 74 crystals, 83 quadrupole couplings of various elements lay typically 10% from the measured ones, and within 25% four times in five, though small ones can be far off."}, "notes": ["The gradients are for atoms at rest. Vzz is the tensor's principal value of largest size. A coupling is the size of eQVzz/h, for the isotope's tabulated quadrupole moment Q (Stone, IAEA, INDC(NDS)-0833, 2021)."], "caution": "Some of these results are doubtful; see the notes after them.", "structure": {"cell": {"a": 3.217, "c": 6.254}, "sites": [["Mg", "1a", 0, 0, 0], ["Zr", "1a", 0, 0, 0.4933], ["Ru", "1b", 0.5, 0.5, 0.2518], ["Rh", "1b", 0.5, 0.5, 0.7532]], "relaxed_in": "r²SCAN", "starting_structure": "a calculated one from the Alexandria database"}, "values": {"sites": {"Mg": {"Vzz_1e21_V_per_m2": -0.06, "asymmetry": 0.0, "Vzz_axis": "along c", "isotope": "25Mg", "quadrupole_coupling_size_MHz": 0.272, "highest_NQR_line_MHz": 0.082}, "Zr": {"Vzz_1e21_V_per_m2": 0.82, "asymmetry": 0.0, "isotope": "91Zr", "quadrupole_coupling_size_MHz": 3.5, "highest_NQR_line_MHz": 1.05}, "Ru": {"Vzz_1e21_V_per_m2": 0.96, "asymmetry": 0.0, "isotope": "101Ru", "quadrupole_coupling_size_MHz": 10.7, "highest_NQR_line_MHz": 3.22}, "Rh": {"Vzz_1e21_V_per_m2": -3.95, "asymmetry": 0.0}}}, "ground_state": {"method": "r²SCAN", "program": "dft", "energy_above_hull_meV_per_atom": 51, "magnetic_order": "none"}, "notes_on_the_results": {"notes": ["At Zr, Ru and Rh, a coarser mesh of k-points may change the gradient by up to a quarter, or by 0.04 × 10²¹ V/m² where it is small."]}, "run_times": {"this_property": ["r²SCAN single point with electric field gradients (4 atoms, 15,000 k-points): 21 s on 16 vCPUs (AMD EPYC).", "r²SCAN single point with electric field gradients (4 atoms, 5,832 k-points): 33 s on 4 vCPUs (AMD EPYC).", "Together these used 7.8 vCPU-minutes."]}}